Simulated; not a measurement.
{"formula": "Cs2MgSn3Se8", "space_group": "P2_12_12_1", "property": "the gap and the moments in a hybrid functional", "method": {"name": "a hybrid functional, starting from the crystal as relaxed in r²SCAN+rVV10", "program": "dft", "settings": {"hybrid": "PBE0"}, "run_in": "PBE0", "as_run": ["The DFT code calculated the crystal as relaxed in r²SCAN+rVV10, with no atom moved, in PBE0, which has 25% exact exchange at every range, with the rest of exchange and correlation from PBE."], "in_general": "Bands and any moments are made self-consistent in the hybrid from the ground state's magnetic order, with atoms held and without spin–orbit coupling. The less a crystal screens, the more exact exchange it needs. In our tests against 125 nonmagnetic solids' measured gaps, HSE06 was mostly nearer where PBE0 gave under 5 eV, which averaged 0.5 too wide. PBE0 was nearer above. Beyond 6.5 eV both fell short. The DFT code gives the levels and the moments, and our own scripts find the band edges among them."}, "notes": ["The DFT code calculated the crystal as relaxed in r²SCAN+rVV10, with no atom moved, in PBE0, which has 25% exact exchange at every range, with the rest of exchange and correlation from PBE."], "structure": {"cell": {"a": 7.93, "b": 12.675, "c": 18.502}, "sites": [["Cs", "4a", 0.2426, 0.1835, 0.1545], ["Cs", "4a", 0.2483, 0.8753, 0.0524], ["Mg", "4a", 0.0171, 0.998, 0.3459], ["Sn", "4a", 0.0043, 0.4822, 0.6525], ["Sn", "4a", 0.232, 0.4289, 0.9848], ["Sn", "4a", 0.2392, 0.4443, 0.3209], ["Se", "4a", 0.0104, 0.1166, 0.9529], ["Se", "4a", 0.0144, 0.1114, 0.739], ["Se", "4a", 0.0268, 0.8791, 0.2329], ["Se", "4a", 0.035, 0.8737, 0.4564], ["Se", "4a", 0.2338, 0.6254, 0.1571], ["Se", "4a", 0.2379, 0.6258, 0.9519], ["Se", "4a", 0.2466, 0.8637, 0.85], ["Se", "4a", 0.2483, 0.6416, 0.3548]], "relaxed_in": "r²SCAN+rVV10", "starting_structure": "a measured one from the Crystallography Open Database"}, "values": {"band_gap_by_PBE0_in_eV": 2.81}, "notes_on_the_results": {"notes": ["Band gap (PBE0): 2.81 eV, direct, at Γ. r²SCAN+rVV10's own gap is 1.65 eV, and direct."]}, "run_times": {"this_calculation": ["PBE0 single point with band energies (56 atoms, 4 k-points, bands at 1 k-point): 2.0 min on 32 vCPUs (AMD EPYC)."]}}